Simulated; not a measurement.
{"formula": "Sc2Mg2Cu2AgZn", "space_group": "P-4m2", "property": "plasma frequency and Fermi velocity", "method": {"name": "r²SCAN", "program": "The DFT code and BoltzTraP2 26.3.1", "known_error": "In our tests on 28 metals, its plasma frequencies missed the measured ones by 13% in the median and were mostly too high, most of all in the magnets Fe and FeSn, at 1.7 and 2.6 times the measured."}, "notes": ["BoltzTraP2 interpolated the bands from 356 irreducible k-points. The sums over the Fermi surface are at 300 K, without spin–orbit coupling. The plasma frequency is Drude's, unscreened. All electrons are taken to have one mean free path λ, which isn't calculated. Correlations that make electrons heavier are left out."], "structure": {"cell": {"a": 4.584, "c": 6.507}, "sites": [["Sc", "2g", 0, 0.5, 0.256], ["Mg", "2g", 0, 0.5, 0.7482], ["Cu", "1a", 0, 0, 0], ["Cu", "1c", 0.5, 0.5, 0.5], ["Ag", "1b", 0.5, 0.5, 0], ["Zn", "1d", 0, 0, 0.5]], "relaxed_in": "r²SCAN", "starting_structure": "a calculated one from the Open Quantum Materials Database"}, "values": {"plasma_frequency_eV": 4.92, "rms_fermi_velocity_1e5_m_per_s": 5.2, "resistivity_times_mean_free_path_1e-16_ohm_m2": 11.5, "lowest_plasma_frequency_eV": 4.89, "highest_plasma_frequency_eV": 4.93, "resistivity_times_mean_free_path_along_best_axis_1e-16_ohm_m2": 11.3, "resistivity_times_mean_free_path_along_worst_axis_1e-16_ohm_m2": 12.1}, "ground_state": {"method": "r²SCAN", "program": "dft", "energy_above_hull_meV_per_atom": 25, "magnetic_order": "none"}, "notes_on_the_results": {"notes": ["The plasma frequency is 4.93 eV in the ab plane and 4.89 along c, with a root mean square of 4.92. On their own k-mesh, these sums have 0.59 states per eV and atom at the Fermi level.", "The resistivity times λ is 11.3 × 10⁻¹⁶ Ω m² in the ab plane and 12.1 along c, with a harmonic mean of 11.5."]}, "run_times": {"this_property": ["r²SCAN single point with band energies, 2 runs (8 atoms, 360 k-points): 22 s (bands at 60 k-points) and 28 s (bands at 144 k-points) on 4 vCPUs (AMD EPYC).", "r²SCAN single point with band energies, 3 runs (8 atoms, 360 k-points): from 14 s (bands at 356 k-points) to 18 s (bands at 320 k-points) on 16 vCPUs (AMD EPYC), summing to 48 s.", "BoltzTraP2, band interpolation and Boltzmann transport, 3 runs (8 atoms, 6 bands): from 6 s (60 irreducible k-points) to 7 s (356 irreducible k-points) on 4 vCPUs (AMD EPYC), summing to 20 s.", "Together these used 17 vCPU-minutes."]}}